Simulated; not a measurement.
{"formula": "BaMg2FeH8", "space_group": "P-3m1", "property": "Seebeck coefficient against doping and temperature", "of": {"carriers": "holes"}, "method": {"name": "Boltzmann equation at a constant relaxation time, on r²SCAN's bands with spin–orbit coupling", "program": "The DFT code and BoltzTraP2 26.3.1", "known_error": "In our only tests with gaps over 1 eV in r²SCAN, on three oxides and TiCoSb, whose gaps reach 2.2 eV, it fell short of all 14 measured coefficients, typically by a third."}, "notes": ["BoltzTraP2 interpolated the bands from 101 k-points that symmetry leaves distinct, and misses further points near the edges by about 1 meV.", "Each mass is that of one parabolic band with as many holes and the same conductivity or Seebeck coefficient.", "The values without an axis are for grains of all orientations side by side.", "While one sign of carrier conducts, the coefficient depends on how the relaxation time changes with energy, and not on its length. The second set of values has scattering in proportion to the density of states, which in doped crystals missed measurements by more, nearly always falling short, and sometimes had the wrong sign.", "Doping only moves the Fermi level in the static crystal's bands, which is crude at 10²¹ per cm³. Phonon drag and polarons are left out, and whether the crystal can be so doped or so heated isn't calculated.", "The remaining notes are on the crystal's structure and ground state.", "The gap in r²SCAN is typically 20 to 30% too narrow, by our tests."], "caution": "Some of these results are doubtful; see the notes after them.", "values": {"net_doping_per_cm3": [1e+18, 1e+19, 1e+20, 1e+21], "seebeck_coefficient_microvolt_per_K": {"300 K": [791, 593, 394, 195], "600 K": [835, 637, 438, 238], "900 K": [866, 668, 469, 270]}, "seebeck_coefficient_with_scattering_by_density_of_states_microvolt_per_K": {"300 K": [777, 579, 381, 188], "600 K": [825, 627, 429, 229], "900 K": [850, 657, 459, 260]}, "seebeck_coefficient_by_axis_microvolt_per_K": {"a": {"300 K": [789, 591, 393, 199], "600 K": [871, 673, 475, 280], "900 K": [919, 721, 523, 326]}, "c": {"300 K": [792, 593, 394, 194], "600 K": [821, 622, 424, 222], "900 K": [837, 639, 440, 239]}}, "conductivity_over_relaxation_time_1e18_per_ohm_m_s": {"300 K": [0.0047, 0.047, 0.46, 4.5], "600 K": [0.0036, 0.036, 0.36, 3.5], "900 K": [0.0029, 0.029, 0.29, 2.8]}, "conductivity_over_relaxation_time_by_axis_1e18_per_ohm_m_s": {"a": {"300 K": [0.0017, 0.017, 0.17, 1.6], "600 K": [0.0015, 0.015, 0.15, 1.5], "900 K": [0.0015, 0.015, 0.15, 1.5]}, "c": {"300 K": [0.011, 0.11, 1.0, 10], "600 K": [0.0078, 0.078, 0.78, 7.4], "900 K": [0.0056, 0.056, 0.56, 5.3]}}, "fermi_level_below_the_valence_band_top_eV": {"300 K": [-0.18, -0.12, -0.06, 0.0], "600 K": [-0.41, -0.29, -0.17, -0.05], "900 K": [-0.66, -0.48, -0.3, -0.11]}, "conductivity_mass_in_electron_masses": {"300 K": [6.0, 6.1, 6.1, 6.3], "600 K": [7.8, 7.8, 7.8, 8.2], "900 K": [9.8, 9.8, 9.9, 10]}, "seebeck_mass_in_electron_masses": {"300 K": [10, 10, 9.9, 9.2], "600 K": [7.0, 7.0, 7.0, 6.6], "900 K": [6.0, 6.0, 5.9, 5.8]}, "highest_power_factor_over_relaxation_time_1e10_W_per_m_K2_s": {"300 K": 17, "600 K": 20, "900 K": 20}, "doping_at_that_power_factor_per_cm3": {"300 K": 1e+21, "600 K": 1e+21, "900 K": 1e+21}, "seebeck_coefficient_at_that_power_factor_microvolt_per_K": {"300 K": 195, "600 K": 238, "900 K": 270}, "gap_of_these_bands_eV": 1.92}, "structure": {"cell": {"a": 4.533, "c": 6.911}, "sites": [["Ba", "1a", 0, 0, 0], ["Mg", "2d", "1/3", "2/3", 0.389], ["Fe", "1b", 0, 0, 0.5], ["H", "2d", "1/3", "2/3", 0.1125], ["H", "6i", 0.1598, 0.8402, 0.6353]], "relaxed_in": "r²SCAN", "starting_structure": "a calculated one from the Materials Project"}, "ground_state": {"method": "r²SCAN", "program": "dft", "energy_above_hull_meV_per_atom": 0, "magnetic_order": "none"}, "notes_on_the_results": {"notes": ["The holes are so heavy that they may hop rather than move in bands, which the calculation assumes.", "The bands have a gap of 1.92 eV, against a gap of 1.92 eV without spin–orbit coupling.", "Within 0.3 eV of their top, the valence bands have maxima at L (3 valleys) and at L (3 valleys, 0.20 eV lower). Valleys with a barrier of under 15 meV between them count as one.", "The highest power factor is sought among the dopings of 10¹⁷ to 10²¹ per cm³ that give the coefficient the carriers' own sign, and leave the Fermi level within 0.5 eV of the gap. At 300, 600 and 900 K it is still rising at one of those limits."]}, "run_times": {"this_property": ["r²SCAN+SOC single point with band energies, 2 runs (12 atoms, 100 k-points): 4 s (bands at 50 k-points) and 17 s (bands at 91 k-points) on 16 vCPUs.", "BoltzTraP2, band interpolation and Boltzmann transport (12 atoms, 5 bands, 101 irreducible k-points): 4 s on 4 vCPUs (AMD EPYC).", "BoltzTraP2, band interpolation and search for valleys (12 atoms, 5 bands, 101 irreducible k-points): 4 s on 4 vCPUs (AMD EPYC).", "Together these used 6.1 vCPU-minutes."]}}